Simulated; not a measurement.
{"formula": "Sr2CuO2Br2", "space_group": "I4/mmm", "property": "the electronic and static permittivities, Born charges and optical vibrations at Γ", "method": {"name": "the dielectric response, starting from the crystal as relaxed in r²SCAN", "program": "our DFT code", "run_in": "r²SCAN, with HSE06's ε∞", "as_run": ["Our DFT code calculated the vibrations at Γ and the Born charges in r²SCAN, from the forces and the Berry phases with atoms moved, for the relaxed crystal, in its magnetic order and averaged over that order's domains. Perturbation theory here doesn't take that functional with spin, so the electronic permittivity is HSE06's, on the same structure. In our tests HSE06's electronic permittivity was 5% below the measured one in MnO, and 7 to 25% below PBEsol+U's in four oxides."], "by_quantity": ["birefringence: HSE06, on the structure from r²SCAN, of the electrons alone, at long wavelengths; in size", "electronic permittivity: HSE06, on the structure from r²SCAN", "refractive index: HSE06, on the structure from r²SCAN, of the electrons alone, at long wavelengths"], "in_general": "Perturbation theory gives the electronic permittivity and, except in most magnets, the Born charges. Where it can't take the ground state's functional, another stands in. Harmonic vibrations give the ions' part. Against measurements, r²SCAN's electronic permittivity was typically 5% off (HSE06's 2%), at worst 31% high or 66% low, and the top frequency 3%. Across 120 crystals, r²SCAN's static permittivity was typically 4% off below 20, and 21% above. Our DFT code gives the electrons' response and force constants. A repeat uses VASP. Our own scripts take slopes where runs give only forces or Berry phases, impose symmetry and sum rules, find the modes, and apply Gonze and Lee's formulas."}, "notes": ["Our DFT code calculated the vibrations at Γ and the Born charges in r²SCAN, from the forces and the Berry phases with atoms moved, for the relaxed crystal, in its magnetic order and averaged over that order's domains. Perturbation theory here doesn't take that functional with spin, so the electronic permittivity is HSE06's, on the same structure. In our tests HSE06's electronic permittivity was 5% below the measured one in MnO, and 7 to 25% below PBEsol+U's in four oxides."], "structure": {"cell": {"a": 3.974, "c": 18.017}, "sites": [["Sr", "4e", 0, 0, 0.4071], ["Cu", "2a", 0, 0, 0], ["O", "4c", 0, 0.5, 0], ["Br", "4e", 0, 0, 0.1725]], "relaxed_in": "r²SCAN", "starting_structure": "a calculated one from the Materials Project"}, "values": {"electronic_permittivity": "3.81 (in HSE06, on the structure from r²SCAN)", "static_permittivity": 8.2, "refractive_index": "1.952 (in HSE06, on the structure from r²SCAN)", "birefringence": "0.145 (in HSE06, on the structure from r²SCAN)", "lowest_optical_vibration_at_Γ_in_cm⁻¹": "69 (in r²SCAN)", "highest_vibration_at_Γ_without_the_longitudinal_shift_in_cm⁻¹": "494 (in r²SCAN)", "highest_vibration_at_Γ_with_the_longitudinal_shift_in_cm⁻¹": 549}, "notes_on_the_results": {"notes": ["Electronic permittivity ε∞, with the ions held: 4.00 in the plane of a and b and 3.44 along c, with a mean of 3.81. Well below the gap and above the vibrations, the mean gives a refractive index of 1.952, and the birefringence is 0.145, with the lower index for a field along c.", "Born charges in e, as means over directions: Sr +2.40, Cu +2.05 (principal values +0.99, +2.58 and +2.58), O −2.20 (principal values −3.18, −1.88 and −1.55), Br −1.22.", "Static permittivity, with the ions free and the cell held: 8.85 in the plane of a and b and 7.05 along c, with a mean of 8.25. Of the 4.44 that the ions add to the mean, 1.14 comes from the vibration at 166 cm⁻¹ (kinetic energy 47% Sr and 40% Cu), 0.97 from that at 335 cm⁻¹ (84% O and 15% Cu) and 0.75 from that at 107 cm⁻¹ (61% Br, 19% Cu and 18% Sr). The lowest vibration that adds 0.1 or more is at 106 cm⁻¹ (60% Br, 21% Cu and 12% Sr), and adds 0.65. The polar vibrations' mean frequency, weighted by what each adds and taken over inverse squares, is 155 cm⁻¹.", "Optical vibrations at Γ, without the longitudinal shift, in cm⁻¹: 69 (×2), 103, 106* (×2), 107*, 134 (×2), 143*, 166* (×2), 201, 245, 335* (×2), 367*, 494* (×2). Those marked * are infrared-active. The lowest one's kinetic energy is 66% Br and 34% Sr, and the highest one's 91% O. With the field that a long polar wave brings, the highest frequency in any direction is 549 cm⁻¹.", "For comparison, the crystal was relaxed again and calculated wholly in PBEsol, with a U of 7 eV on Cu. Its volume there is 4.6% smaller. That gives a mean electronic permittivity of 5.35 and a static one of 10.6, with the lowest vibration at 71 cm⁻¹."]}, "run_times": {"this_calculation": ["Our DFT code, r²SCAN finite-difference Γ-point phonons with their ground state (14 atoms, 120 k-points, spin-polarised): 6.8 min on 16 vCPUs (AMD EPYC).", "Our DFT code, r²SCAN single point with Berry-phase polarisation, 11 runs (14 atoms, 7×7×7 k-mesh, spin-polarised): 76 s to 5.3 min each on 16 vCPUs, summing to 33 min.", "Our DFT code, HSE06 single point (14 atoms, 32 k-points, spin-polarised): 3.5 min on 16 vCPUs (AMD EPYC).", "Our DFT code, HSE06 DFPT permittivity and Born charges with their ground state (14 atoms, 32 k-points, spin-polarised): 14 min on 32 vCPUs (Intel Xeon).", "Our DFT code, PBEsol+U single point, 5 runs (14 atoms, spin-polarised): from 5 s (24 k-points, light settings) to 58 s (192 k-points) on 4 vCPUs (AMD EPYC), summing to 98 s.", "Our DFT code, PBEsol+U search for the lowest filling of the orbitals, 2 runs (14 atoms, 15 k-points, spin-polarised, light settings): 4 to 7 s each on 4 vCPUs (AMD EPYC).", "Our DFT code, PBEsol+U relaxation, 2 runs (14 atoms, spin-polarised): 19 s (189 k-points, 2 steps) and 73 s (75 k-points, 11 steps) on 16 vCPUs.", "Our DFT code, PBEsol+U single point with band energies, 2 runs (14 atoms, 189 k-points, spin-polarised): 16 s (bands at 101 k-points) and 19 s (bands at 35 k-points) on 16 vCPUs (AMD EPYC).", "Our DFT code, PBEsol+U DFPT Γ-point phonons, permittivity and Born charges with their ground state (14 atoms, 120 k-points, 640-point k-mesh for the field's response in a reduced basis, spin-polarised): 13 min on 16 vCPUs (Intel Xeon).", "Together these used 23 vCPU-hours."]}}